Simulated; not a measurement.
{"formula": "Ra2MgPoO6", "space_group": "Fm-3m", "property": "electric field gradients and quadrupole couplings", "method": {"name": "r²SCAN", "program": "dft", "known_error": "In our tests on 74 crystals, 83 quadrupole couplings of various elements lay typically 10% from the measured ones, and within 25% four times in five, though small ones can be far off."}, "notes": ["The gradients are for atoms at rest. Vzz is the tensor's principal value of largest size. A coupling is the size of eQVzz/h, for the isotope's tabulated quadrupole moment Q (Stone, IAEA, INDC(NDS)-0833, 2021).", "Spin–orbit coupling is left out, which can move the gradients at and beside Po. In our tests it moved some heavy elements' by next to nothing, and Bi's in Bi₂Se₃ by over half.", "The remaining notes are on the crystal's structure and ground state.", "Nearly all the compounds of Po and Ra from which the hull is built are copies of like elements' compounds, so a missing competing phase is likelier than usual."], "caution": "The crystal's structure or ground state is in some doubt; see the notes after the results.", "values": {"sites": {"Ra": {"Vzz_1e21_V_per_m2": 0.0}, "Mg": {"Vzz_1e21_V_per_m2": 0.0}, "Po": {"Vzz_1e21_V_per_m2": 0.0}, "O": {"Vzz_1e21_V_per_m2": 12.8, "asymmetry": 0.0, "Vzz_axis": "along ⟨100⟩ (along its bonds to Mg and Po)", "isotope": "17O", "quadrupole_coupling_size_MHz": 7.93, "highest_NQR_line_MHz": 2.38}}}, "structure": {"cell": {"a": 8.423}, "sites": [["Ra", "8c", 0.25, 0.25, 0.25], ["Mg", "4a", 0, 0, 0], ["Po", "4b", 0.5, 0.5, 0.5], ["O", "24e", 0.2556, 0, 0]], "relaxed_in": "r²SCAN", "starting_structure": "a guess, made by putting other elements into another crystal's structure, with its cell estimated from like compounds, by learned potentials and a fit to DFT's volumes"}, "ground_state": {"method": "r²SCAN", "program": "dft", "energy_above_hull_meV_per_atom": 0, "magnetic_order": "none"}, "notes_on_the_results": {"notes": ["Among the atoms of O, Vzz lies along 3 different directions.", "By Löwdin's projections, O's p orbital along the axis of Vzz holds 1.49 electrons, and the two across it 1.79 each on average. These counts move charge from anions to cations, so they compare only between sites with like neighbours, and to about 0.03 electron. In our tests such counts followed large changes of a gradient, but not always those of about 10%.", "The remaining notes are on the crystal's structure and ground state.", "Spin–orbit coupling narrows the gap in r²SCAN little, if at all. In our tests on such compounds of Pb, Bi or Po, that gap was typically 20 to 30% narrower than HSE06's, which may itself be too wide."]}, "run_times": {"this_property": ["r²SCAN single point with electric field gradients (10 atoms, 7×7×7 k-mesh): 7 s on 4 vCPUs (Intel Xeon).", "r²SCAN single point (10 atoms, 7×7×7 k-mesh): 9 s on 4 vCPUs (Intel Xeon).", "Together these used 64 vCPU-seconds."]}}